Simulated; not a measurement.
{"formula": "ScAlN2", "space_group": "Pmc2_1", "property": "point defect", "of": {"defect": "Mg on Sc's site"}, "method": {"name": "HSE06 supercell at one k-point, with the atoms held where r²SCAN left them after a search in PBEsol, and corrected for its size", "program": "VASP 6.6.1, with our DFT code for the band gap and the permittivities, and pydefect 0.10.1 for the correction", "known_error": "Only two deep acceptors' levels were checked, which were 0.06 and 0.13 eV deeper than measured; it binds localised holes less deeply than our study in r²SCAN, by up to 2 eV in the widest gaps."}, "notes": ["Charges from +1 to −1 were calculated, in a supercell of 64 atoms whose images lie 9.9 Å apart. There, at one mean-value k-point, away from Γ, VASP relaxed seven defect structures with PBEsol, and then, with r²SCAN, the best at each charge that the defect held. A relaxation stops, often at its first step in the second functional, once it is predicted to gain under 4 meV more in the first or 8 meV in the second, and that gain is counted. One that runs out of steps may have up to 50 meV left. The size correction (after Kumagai and Oba) uses a static permittivity of 9.8 to 15.4 by axis.", "Only the nearest neighbours are listed, so longer bonds may be left out.", "The remaining notes are on the crystal's structure and ground state.", "The gap in r²SCAN is typically 20 to 30% too narrow, by our tests."], "caution": "Some of these results are doubtful; see the notes after them.", "structure": {"cell": {"a": 3.323, "b": 5.904, "c": 4.952}, "sites": [["Sc", "2a", 0, 0.1755, 0], ["Al", "2b", 0.5, 0.3403, 0.4814], ["N", "2a", 0, 0.1831, 0.5643], ["N", "2b", 0.5, 0.3594, 0.1015]], "relaxed_in": "r²SCAN", "starting_structure": "an ordered model of a disordered alloy, made by putting other elements into a structure from the Materials Project or the Crystallography Open Database and relaxing it with the learned potential PET-OMat"}, "values": {"host_band_gap_eV": 4.22, "stable_charges": [0, -1], "further_charges_may_be_stable": true, "transition_levels": [{"charges": "0/-1", "above_valence_band_eV": 0.56, "below_conduction_band_eV": 3.67}]}, "ground_state": {"method": "r²SCAN", "program": "our DFT code", "energy_above_hull_meV_per_atom": 197, "magnetic_order": "none"}, "notes_on_the_results": {"notes": ["VASP then ran HSE06 on three of the defect's structures and on the perfect cell, with the atoms held. Those are the states that were stable in r²SCAN or might become so, and the hybrid hasn't tested any other charge. The valence-band top is the perfect cell's highest level, moved by r²SCAN's step from its k-point to the true top, and the gap of 4.2 eV is HSE06's by our DFT code.", "As the Fermi level rises through the gap, the defect's charge goes from 0 to −1. (0/−1) lies 0.56 eV above the valence-band top and 3.67 eV below the conduction-band bottom. No positive state was found to be stable in the gap (but no starting structure put a second hole into the first one's distortion).", "Counting from the valence-band top, the study from r²SCAN's energies, in the same gap, has (0/−1) at 0.60 eV. That study's energy at a charge of 0 isn't plain r²SCAN's, whose self-interaction tends to spread a carrier. The trapped hole's energy is taken from its orbital, as calculated in the same structure without that carrier.", "At a charge of −1, it has 4 N at 2.05 to 2.18 Å, where Sc had 4 N at 2.05 to 2.16 Å. At a charge of 0, with one unpaired electron and 45% of the atoms' spin on one N, it has 4 N at 2.01 to 2.28 Å, where Sc had 4 N at 2.05 to 2.16 Å.", "With self-interaction taken out, the study in r²SCAN traps a hole 0.60 eV from the valence-band top, at a charge of 0. Methods can differ by half an eV or more on such a carrier, even on one structure.", "HSE06 often makes so wide a gap too narrow, by a few tenths of an eV or, in the widest, by over 2 eV, so levels may lie further from one edge or both than is given, and one just inside the true gap may be missed.", "The remaining notes are on the crystal's structure and ground state.", "Another structure of this formula, one from the Materials Project in space group Pna2_1, lies 20 meV per atom below the crystal."]}, "run_times": {"this_property": ["Our DFT code, r²SCAN single point (8 atoms, 90 k-points): 6 s on 4 vCPUs (Intel Xeon).", "Our DFT code, HSE06 single point with band energies (8 atoms, 64 k-points, bands at 2 k-points): 16 s on 16 vCPUs (AMD EPYC).", "Our DFT code, r²SCAN single point with band energies (8 atoms, 250 k-points, bands at 4 k-points): 10 s on 4 vCPUs (Intel Xeon).", "Our DFT code, r²SCAN DFPT Γ-point phonons, permittivity and Born charges with their ground state (8 atoms, 90 k-points, further k-points of its own for the field's response): 10 s on 16 vCPUs (AMD EPYC).", "pydefect, finite-size charge corrections, 15 runs: 2 to 3 s each on 4 vCPUs, summing to 34 s.", "Its runs, timed or not, include those on the perfect crystal, and the semilocal search for the defect's structures."]}}